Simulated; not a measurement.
{"formula": "AgMg2F5", "space_group": "Cmcm", "property": "elastic stiffness", "method": {"name": "r²SCAN, from the stresses under strains of about 1% with the atoms relaxed, at 0 K", "program": "dft", "known_error": "In our tests of r²SCAN on semiconductors and insulators without moments, the bulk modulus was typically 6% from the measured one (167 crystals), and the shear modulus 4%, mostly too high (57)."}, "notes": ["The constants are the independent ones, in Voigt's notation, with x along a and y in the plane of a and b.", "The first three moduli are a polycrystal's, as Hill's means of Reuss's and Voigt's bounds, and they give the sound speeds and the Debye temperature. The hydrostatic bulk modulus is a single crystal's, in the limit of zero pressure. The minimum conductivity is Cahill's estimate of what vibrations alone would carry in the same solid fully disordered, at high temperature, and isn't the crystal's.", "An elastically stable crystal can still have unstable vibrations.", "The remaining notes are on the crystal's structure and ground state.", "r²SCAN puts Cu's and Ag's filled d levels too high, so such a compound's gap is typically 1 to 2 eV too narrow, and can close."], "values": {"bulk_modulus_GPa": 76.6, "shear_modulus_GPa": 30.2, "young_modulus_GPa": 80.1, "poisson_ratio": 0.33, "elastically_stable": true, "elastic_constants_GPa": {"C11": 176, "C12": 55.8, "C13": 71.8, "C22": 83.1, "C23": 45.0, "C33": 136, "C44": 22.7, "C55": 33.4, "C66": 26.3}, "density_g_per_cm3": 4.22, "hydrostatic_bulk_modulus_GPa": 70.8, "bulk_modulus_bounds_GPa": [70.8, 82.3], "shear_modulus_bounds_GPa": [29.1, 31.3], "universal_anisotropy_index": 0.55, "bulk_over_shear_modulus": 2.53, "young_moduli_along_x_y_z_GPa": [123, 60.8, 99.6], "linear_compressibilities_along_x_y_z_per_TPa": [1.29, 9.21, 3.61], "longitudinal_sound_speed_km_per_s": 5.26, "transverse_sound_speed_km_per_s": 2.68, "mean_sound_speed_km_per_s": 3.0, "debye_temperature_K": 386, "minimum_lattice_thermal_conductivity_W_per_m_K": 1.1}, "structure": {"cell": {"a": 3.897, "b": 10.141, "c": 10.009}, "sites": [["Ag", "4c", 0, 0.0675, 0.25], ["Mg", "8f", 0, 0.357, 0.0604], ["F", "4c", 0, 0.308, 0.25], ["F", "8f", 0, 0.1759, 0.5348], ["F", "8f", 0, 0.4547, 0.6134]], "relaxed_in": "r²SCAN", "starting_structure": "a calculated one from the Alexandria database"}, "ground_state": {"method": "r²SCAN", "program": "dft", "energy_above_hull_meV_per_atom": 51, "magnetic_order": "none"}, "run_times": {"this_property": ["r²SCAN relaxation in a fixed cell for the elastic constants, 7 runs (16 atoms, 96 k-points): from 7 s (2 steps) to 15 s (5 steps) on 16 vCPUs (AMD EPYC), summing to 84 s."]}}